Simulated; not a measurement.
{"formula": "Sc2MgCo2", "space_group": "Immm", "property": "electric field gradients and quadrupole couplings", "method": {"name": "r²SCAN", "program": "dft", "known_error": "In our tests on 74 crystals, none a known magnet or with a U, 83 quadrupole couplings lay typically 10% from the measured ones, but small ones can be far off, and in four salts with nearly degenerate d orbitals Fe's Mössbauer splittings were mostly 1.6 to 3 times too large."}, "notes": ["The gradients are for atoms at rest. Vzz is the tensor's principal value of largest size. A coupling is the size of eQVzz/h, for the isotope's tabulated quadrupole moment Q (Stone, IAEA, INDC(NDS)-0833, 2021).", "The gradients are those of the magnetic state, whose order, uneven filling of the orbitals or slight distortion can give a site a gradient or an asymmetry that the structure's symmetry forbids. Where it makes a site's atoms differ, the largest is given. An NQR line leaves out the hyperfine field of that order, which would split it.", "The remaining notes are on the crystal's structure and ground state.", "r²SCAN puts the magnetic metals Cr, Fe and Co too low in energy beside many of their compounds, so one that has been made can seem unstable, most of all where that element is among its competing phases.", "r²SCAN can give a metal moments that are too large, or that the real one lacks, and can choose the wrong order."], "caution": "Some of these results are doubtful; see the notes after them.", "structure": {"cell": {"a": 4.152, "b": 5.416, "c": 7.553}, "sites": [["Sc", "4i", 0, 0, 0.2925], ["Mg", "2b", 0, 0.5, 0.5], ["Co", "4g", 0, 0.2979, 0]], "relaxed_in": "r²SCAN", "starting_structure": "a calculated one from the Alexandria database"}, "values": {"sites": {"Sc": {"Vzz_1e21_V_per_m2": -1.81, "asymmetry": 0.27, "Vzz_axis": "along c", "isotope": "45Sc", "quadrupole_coupling_size_MHz": 9.62, "highest_NQR_line_MHz": 2.05}, "Mg": {"Vzz_1e21_V_per_m2": 2.55, "asymmetry": 0.44, "isotope": "25Mg", "quadrupole_coupling_size_MHz": 12.3, "highest_NQR_line_MHz": 3.55}, "Co": {"Vzz_1e21_V_per_m2": -1.14, "asymmetry": 0.66, "isotope": "59Co", "quadrupole_coupling_size_MHz": 11.5, "highest_NQR_line_MHz": 2.36}}}, "ground_state": {"method": "r²SCAN", "program": "dft", "energy_above_hull_meV_per_atom": 137, "magnetic_order": "antiferromagnetic"}, "notes_on_the_results": {"notes": ["At Mg and Co, a coarser mesh of k-points may change the gradient by up to a quarter, or by 0.04 × 10²¹ V/m² where it is small.", "The remaining notes are on the crystal's structure and ground state.", "In its magnetic order, a distortion strains the crystal by up to 0.2%, which is averaged out in the structure that is given."]}, "run_times": {"this_property": ["r²SCAN single point with electric field gradients, 2 runs (10 atoms, spin-polarised): 57 s (1,176 k-points) and 92 s (2,304 k-points) on 16 vCPUs (AMD EPYC)."]}}